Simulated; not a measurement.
{"formula": "In7SnBi2", "space_group": "P-1", "property": "orbital make-up of the electronic states", "method": {"name": "r²SCAN+rVV10, with Löwdin's projections of the states", "program": "our DFT code", "known_error": "In our tests on 61 crystals, our DFT code and VASP agreed within 0.05 eV on a centre and 1 point on a share nine times in ten, but another choice of orbitals often changes a share by 10 to 60% of itself, and typically moves a centre by 0.1 eV, or by 0.3 for an early metal's d and 0.7 for a metal's p."}, "notes": ["Our DFT code projects the states on free atoms' orbitals, made orthogonal by Löwdin's method, and our own script averages over energy, so counts and shares are approximate.", "A shell's centre is the mean energy of the middle 80% of its filled states, over all its element's atoms, and its marks are the means around their 10% and 90% points. Its count includes its share of the bonds, so a formally empty shell has one too.", "Energies are from the Fermi level, and states are counted down to −17 eV. A shell may have gaps between its marks, so its centre is a mean and needn't be a level. Weight in a distant band can pull a mark far out, and the centre too.", "Densities of states are of both spins, and are converged to about 5%, except beside narrow peaks and in dips. Those at the Fermi level are averaged over about 0.1 eV, so beside a steep edge they take in its tail.", "The rest of the states lies in shells that aren't named, such as most elements' outer s, or in no orbital, as between the atoms.", "These states are calculated without spin–orbit coupling, which would split Bi 6p, In 5p and Sn 5p."], "caution": "The crystal's structure or ground state is in some doubt; see the notes after the results.", "values": {"filled_shells": {"In 5s": {"electrons_per_atom": 1.3, "centre_eV": -4.92, "lower_mark_eV": -8.3, "upper_mark_eV": -1.3}, "In 5p": {"electrons_per_atom": 1.8, "centre_eV": -3.42, "lower_mark_eV": null, "upper_mark_eV": -0.5}, "Sn 5s": {"electrons_per_atom": 1.6, "centre_eV": -6.64, "lower_mark_eV": -9.2, "upper_mark_eV": -1.9}, "Sn 5p": {"electrons_per_atom": 2.3, "centre_eV": -2.94, "lower_mark_eV": null, "upper_mark_eV": -0.6}, "Bi 6s": {"electrons_per_atom": 1.8, "centre_eV": -10.76, "lower_mark_eV": -12.2, "upper_mark_eV": -4.9}, "Bi 6p": {"electrons_per_atom": 3.1, "centre_eV": -2.79, "lower_mark_eV": -6.7, "upper_mark_eV": -0.6}}, "states_at_the_fermi_level_per_eV_per_atom": 0.45, "mean_states_per_eV_per_atom_in_ranges_from_the_fermi_level": {"−1.5 to 0 eV": 0.48, "−0.3 to 0 eV": 0.45, "0 to 0.3 eV": 0.48, "0 to 1.5 eV": 0.47}, "shares_at_the_fermi_level_percent": {"In 5p": 52, "Bi 6p": 21, "In 5s": 13, "Sn 5p": 8, "Sn 5s": 2, "Bi 6s": 2, "the rest": 2}, "states_at_the_fermi_level_per_eV_per_atom_of_its_element": {"In 5s": 0.086, "In 5p": 0.34, "Sn 5s": 0.083, "Sn 5p": 0.35, "Bi 6s": 0.04, "Bi 6p": 0.46}}, "structure": {"cell": {"a": 4.418, "b": 6.633, "c": 10.012, "alpha": 94.06, "beta": 76.34, "gamma": 78.18}, "sites": [["In", "1a", 0, 0, 0], ["In", "2i", 0.035, 0.5965, 0.8049], ["In", "2i", 0.4718, 0.1132, 0.2891], ["In", "2i", 0.5014, 0.2967, 0.9097], ["Sn", "1h", 0.5, 0.5, 0.5], ["Bi", "2i", 0.016, 0.1973, 0.6101]], "relaxed_in": "r²SCAN+rVV10", "starting_structure": "a calculated one from the Alexandria database"}, "ground_state": {"method": "r²SCAN+rVV10", "program": "our DFT code", "energy_above_hull_meV_per_atom": 40, "magnetic_order": "none"}, "notes_on_the_results": {"notes": ["Part of In 5p lies far down, among the s bands, which pull its lower mark down to −8.7 eV, so that isn't given as a value.", "Part of Sn 5p lies far down, among the s bands, which pull its lower mark down to −8.3 eV, so that isn't given as a value.", "Within 1.5 eV of the Fermi level the density of states, per eV and atom and averaged over about 0.1 eV, is highest (0.52) at −0.75 eV. Within 1.5 eV of the Fermi level it is lowest (0.43) at +0.75 eV.", "The remaining notes are on the crystal's structure and ground state.", "The crystal's relaxation moved far from the starting structure."]}, "run_times": {"this_property": ["Our DFT code, r²SCAN+rVV10 single point with density of states (10 atoms, 192 k-points, 1,120-point k-mesh for the density of states): 69 s on 16 vCPUs (AMD EPYC)."]}}